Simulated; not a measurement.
{"formula": "CaB4O7", "space_group": "Pmn2_1", "property": "Bader charges", "method": {"name": "r²SCAN, with Bader's analysis of the density", "program": "our DFT code", "known_error": "In our tests on over 100 crystals, our DFT code's and VASP's mean charges of an element differed by 0.01 e in the median, and by about 0.3 e at most, in perchlorates, where our DFT code's match a calculation with all the electrons."}, "notes": ["A Bader charge is not an oxidation state: in a salt it's usually smaller, and in an alloy it also counts how the atoms share the space.", "Our own script averages the atoms' charges, and gives any maximum of the density on a bond between two like atoms of a non-metal or metalloid to those atoms.", "The remaining notes are on the crystal's structure and ground state.", "A real form can lie above another if it is made at high pressure or temperature. DFT can also misrank two forms, as r²SCAN puts rutile above anatase, and hcp Co above bcc.", "The gap in r²SCAN is typically 20 to 30% too narrow, by our tests."], "caution": "The crystal's structure or ground state is in some doubt; see the notes after the results.", "structure": {"cell": {"a": 10.583, "b": 4.367, "c": 4.191}, "sites": [["Ca", "2a", 0, 0.1952, 0], ["B", "4b", 0.1205, 0.673, 0.4934], ["B", "4b", 0.2493, 0.8218, 0.0163], ["O", "2a", 0, 0.7831, 0.6033], ["O", "4b", 0.1336, 0.7229, 0.153], ["O", "4b", 0.1378, 0.3522, 0.5706], ["O", "4b", 0.2251, 0.8629, 0.6572]], "relaxed_in": "r²SCAN", "starting_structure": "a calculated one from the Materials Project"}, "values": {"mean_charges_e": {"Ca": 1.69, "B": 2.44, "O": -1.63}, "mean_basin_volumes_Å3": {"Ca": 12.1, "B": 1.1, "O": 11.5}}, "ground_state": {"method": "r²SCAN", "program": "our DFT code", "energy_above_hull_meV_per_atom": 6, "magnetic_order": "none"}, "notes_on_the_results": {"notes": ["The remaining notes are on the crystal's structure and ground state.", "The crystal lies 6 meV per atom above another structure of this formula, one from the Materials Project in space group P2_1/c."]}, "run_times": {"this_property": ["Our DFT code, r²SCAN single point with Bader charges (24 atoms, 196 k-points): 72 s on 4 vCPUs (AMD EPYC)."]}}